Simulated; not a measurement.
{"formula": "Sr8MnFe7O24", "space_group": "Pm-3m", "property": "relaxed structure and formation energy", "method": {"name": "r²SCAN+U (U = 1.7 eV on Mn and 2.5 eV on Fe)", "program": "dft", "known_error": "On oxides and halides with a U in our tests, it missed measured formation enthalpies by 0.03 eV per atom and volumes by 1% on average. Its competing phases and elements may have used any of our builds. Put on one zero, their energies agreed within 0.13 meV per atom in nine of ten, but about one magnetic run in fifty ended in another state."}, "notes": ["A learned potential took the relaxation's first steps, and DFT finished it. No distortion of lower symmetry was looked for, except any that an order of spins or orbitals brings, so the crystal may be unstable against one.", "The hull is built from a list of measured and predicted phases of these elements, in the same method. Most of those were relaxed by a learned potential and then loosely by DFT, which in a few left the potential's cell as it was.", "The energies of the metals with a U, and of O₂, F₂ and Cl₂, each have a shift that is fitted to measured formation enthalpies.", "The states at the Fermi level are averaged over about 0.1 eV.", "A label such as Fe1 counts that element's sites, in the structure's order.", "The formation energy is relative to fcc Sr (ferromagnetic in r²SCAN, unlike the real metal; the moments lower that metal by about 8 meV per Sr atom), Mn's fitted energy, Fe's fitted energy and O₂'s fitted energy.", "Our list of phases has no other structure of this formula, so none was compared.", "The relaxed crystal is itself among the listed phases, one from the Materials Project.", "r²SCAN+U can choose the wrong magnetic order, or give one to a crystal that really has none."], "caution": "Some of these results are doubtful; see the notes after them.", "structure": {"cell": {"a": 7.692}, "sites": [["Sr", "8g", 0.2493, 0.2493, 0.2493], ["Mn", "1a", 0, 0, 0], ["Fe", "1b", 0.5, 0.5, 0.5], ["Fe", "3c", 0, 0.5, 0.5], ["Fe", "3d", 0.5, 0, 0], ["O", "6e", 0.2491, 0, 0], ["O", "6f", 0.2492, 0.5, 0.5], ["O", "12h", 0.2527, 0.5, 0]], "relaxed_in": "r²SCAN+U (U = 1.7 eV on Mn and 2.5 eV on Fe)", "before_relaxation": {"source": "a calculated one from the Materials Project", "space_group": "Pm-3m", "cell": {"a": 7.823}, "sites": [["Sr", "8g", 0.2498, 0.2498, 0.2498], ["Mn", "1a", 0, 0, 0], ["Fe", "1b", 0.5, 0.5, 0.5], ["Fe", "3c", 0, 0.5, 0.5], ["Fe", "3d", 0.5, 0, 0], ["O", "6e", 0.2473, 0, 0], ["O", "6f", 0.2494, 0.5, 0.5], ["O", "12h", 0.251, 0.5, 0]]}}, "values": {"formation_energy_eV_per_atom": -2.27, "energy_above_hull_meV_per_atom": 5, "band_gap_eV": 0.0, "states_at_fermi_level_per_eV_per_atom": 0.13, "unenhanced_sommerfeld_coefficient_mJ_per_K2_per_mol_of_atoms": 0.3, "density_g_per_cm3": 5.59, "volume_Å3_per_atom": 11.38, "magnetic_order": "ferromagnetic", "kind_of_order_is_decided_in_this_method": true, "net_moment_μB_per_formula_unit": 31.03, "dimensions_of_bonding": 3, "is_polar": false, "nearest_neighbours_Å": {"Fe–O": 1.9, "Mn–O": 1.92, "Sr–O": 2.71}, "neighbours": {"Sr": "12 O (3 at 2.71, 6 at 2.72 and 3 at 2.73 Å) [SrO₁₂ cuboctahedron]", "Mn": "6 O at 1.92 Å [MnO₆ octahedron]", "Fe1 and Fe2": "6 O at 1.90 to 1.93 Å [FeO₆ octahedron]", "Fe3": "6 O (2 at 1.93 and 4 at 1.94 Å) [FeO₆ octahedron]", "O1": "1 Mn at 1.92 Å, 1 Fe at 1.93 Å (Mn–O–Fe 180°) and 4 Sr at 2.71 Å", "O2 and O3": "2 Fe at 1.90 to 1.94 Å (180° apart) and 4 Sr at 2.72 to 2.73 Å"}, "shortest_distances_of_other_pairs_Å": {"Sr–Mn": 3.32, "Sr–Fe": 3.33, "Sr–Sr": 3.83, "Mn–Fe": 3.85, "Fe–Fe": 3.85}, "lowest_mixture_of_other_formulas": [{"formula": "SrFeO3", "space_group": "Pm-3m", "share_of_atoms": 0.875, "formation_energy_eV_per_atom": -2.236, "structure_is_from": "the Materials Project"}, {"formula": "SrMnO3", "space_group": "C222_1", "share_of_atoms": 0.125, "formation_energy_eV_per_atom": -2.551, "structure_is_from": "the Materials Project"}], "energy_above_that_mixture_meV_per_atom": 5}, "notes_on_the_results": {"notes": ["Through its 12 O, Sr shares faces with 6 Sr, 1 Mn and 7 Fe, and corners with 12 Sr. Through its 6 O, Mn shares faces with 8 Sr, and corners with 6 Fe. Through their 6 O, Fe1 and Fe2 each share faces with 8 Sr, and corners with 6 Fe (Fe–O–Fe 180°). Through its 6 O, Fe3 shares faces with 8 Sr, and corners with 2 Mn and 4 Fe (Fe–O–Fe 180°).", "The Fe ions lie on a symmetry axis and, by a rough count from the net moment, may have their d level partly filled, and no run started from a Jahn–Teller distortion that alternates from ion to ion. So r²SCAN+U could have missed a gap that needs such a distortion, or an order of the orbitals or charges.", "Occupations of the d shells' natural orbitals, out of 1 for each spin, with U = 2.5 eV on Fe and 1.7 eV on Mn: Mn, majority 0.99 × 3, 0.55 × 2 and minority 0.26 × 2, 0.13 × 3; Fe1, majority 1.00 × 3, 0.88 × 2 and minority 0.28 × 2, 0.17 × 3; Fe2, majority 1.00 × 3, 0.84, 0.83 and minority 0.31, 0.30, 0.19, 0.18 × 2; Fe3, majority 1.00 × 3, 0.90 × 2 and minority 0.28, 0.27, 0.16 × 3.", "The electrons with a U may settle in several states, and this is the lowest that a search found in this cell.", "The crystal comes out as a metal with its U, which suits insulators: a U favours moments, and an order of charges or orbitals that would open a gap can be missed."]}, "run_times": {"relaxation_and_ground_state": ["The learned potential PET-OMat, first guess at the structure, which DFT may not use (40 atoms): 9 s on 4 vCPUs (AMD EPYC).", "r²SCAN+U single point, 13 runs (40 atoms, 3×3×3 k-mesh, spin-polarised): from 21 s to 1.9 min (light settings) on 4 vCPUs (Intel Xeon), summing to 12 min.", "r²SCAN+U single point, 15 runs (spin-polarised): from 7 s (40 atoms, 54 k-points, light settings) to 87 s (80 atoms, 64 k-points, light settings) on 16 vCPUs, summing to 6.7 min.", "r²SCAN+U search for the lowest filling of the orbitals (40 atoms, 2×2×2 k-mesh, spin-polarised, light settings): 4.7 min on 16 vCPUs (Intel Xeon).", "r²SCAN+U search for the lowest filling of the orbitals (40 atoms, 2×2×2 k-mesh, spin-polarised, light settings): 88 s on 4 vCPUs (Intel Xeon).", "r²SCAN+U relaxation, 2 runs (40 atoms, 5×5×5 k-mesh, spin-polarised): 50 s (6 steps) and 52 s (5 steps) on 16 vCPUs (Intel Xeon).", "r²SCAN+U single point (40 atoms, 54 k-points, light settings): 69 s on 4 vCPUs (Intel Xeon).", "r²SCAN+U single point with band energies, 2 runs (40 atoms, 256 k-points, spin-polarised): 28 s (bands at 36 k-points) and 36 s (bands at 2 k-points) on 16 vCPUs.", "Together these used 4.8 vCPU-hours."]}}